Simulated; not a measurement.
{"formula": "Er(BH4)3", "space_group": "Fm-3c", "property": "relaxed structure and formation energy", "method": {"name": "r²SCAN", "program": "our DFT code", "known_error": "On compounds of trivalent lanthanides with 4f in the core in our tests, it missed measured volumes by 1.5% and five formation enthalpies by 0.1 eV per atom on average. Its competing phases and elements may have used any of our builds. Put on one zero, their energies agreed within 0.13 meV per atom in nine of ten, but about one magnetic run in fifty ended in another state."}, "notes": ["A learned potential took the relaxation's first steps, and DFT finished it. No distortion of lower symmetry was looked for, except any that an order of spins or orbitals brings, so the crystal may be unstable against one.", "The hull is built from a list of measured and predicted phases of these elements, in the same method. Most of those were relaxed by a learned potential and then loosely by DFT, which in a few left the potential's cell as it was.", "The formation energy leaves out zero-point energy, which matters with so much hydrogen.", "Through its 12 H, Er shares edges with 6 B. Through its 4 H, B shares edges with 2 Er.", "Our list of phases has no other structure of this formula, so none was compared.", "Er is calculated as trivalent, with its 4f electrons held in the core, so their moment and levels are left out. Its PAW file is pslibrary's, regenerated with an added f projector that was set by agreement with VASP.", "Holding 4f in the core leaves false steps in formation energy from one lanthanide to the next. The energy above the hull mostly cancels these steps. A frozen 4f shell overstates the lanthanides' contraction. In our r²SCAN tests against measured cells, insulators' volumes were typically 2% too large with Pr or Nd and 1 to 2% too small with Dy to Tm, against 0.5% too large with Y, La or Lu.", "The gap in r²SCAN is usually too narrow, but the 4f levels that are left out, above all Pr's and Tb's, can really lie inside a wide gap, and make the real one narrower still."], "values": {"formation_energy_eV_per_atom": -0.336, "energy_above_hull_meV_per_atom": 0, "band_gap_eV": 5.18, "gap_is_direct": true, "least_direct_gap_eV": 5.18, "density_g_per_cm3": 2.19, "volume_Å3_per_atom": 10.03, "magnetic_order_without_4f_moments": "none", "dimensions_of_bonding": 3, "is_polar": false, "nearest_neighbours_Å": {"B–H": 1.22, "Er–H": 2.28}, "neighbours": {"Er": "12 H at 2.28 Å [ErH₁₂ icosahedron]", "B": "4 H at 1.22 Å", "H": "1 B at 1.22 Å and 1 Er at 2.28 Å"}, "lowest_mixture_of_other_formulas": [{"formula": "H2", "share_of_atoms": 0.422}, {"formula": "ErB12H12", "space_group": "C2/c", "share_of_atoms": 0.391, "formation_energy_eV_per_atom": -0.283, "structure_is_by_analogy": true}, {"formula": "ErH3", "space_group": "P-3c1", "share_of_atoms": 0.188, "formation_energy_eV_per_atom": -0.728, "structure_is_from": "the Materials Project"}], "energy_above_that_mixture_meV_per_atom": -89}, "structure": {"cell": {"a": 10.869}, "sites": [["Er", "8b", 0, 0, 0], ["B", "24c", 0.25, 0, 0], ["H", "96i", 0, 0.0936, 0.1878]], "relaxed_in": "r²SCAN", "before_relaxation": {"source": "a calculated one from the Alexandria database", "space_group": "Fm-3c", "cell": {"a": 10.839}, "sites": [["Er", "8b", 0, 0, 0], ["B", "24c", 0.25, 0, 0], ["H", "96i", 0, 0.0949, 0.1878]]}}, "notes_on_the_results": {"notes": ["The formation energy is relative to hcp Er (taken without spin, though weak 5d moments would lower that metal by about 20 meV per atom in r²SCAN with 4f frozen), α-rhombohedral B and H₂ molecules.", "The relaxed crystal is itself among the listed phases, one built by analogy with a form of LuB₃H₁₂.", "No moments survive from a start with parallel spins.", "The band gap is direct, at Γ."]}, "run_times": {"relaxation_and_ground_state": ["The learned potential PET-OMat, first guess at the structure, which DFT may not use (32 atoms): 11 s on 4 vCPUs (AMD EPYC).", "Our DFT code, r²SCAN single point, 2 runs (32 atoms): 10 s (3×3×3 k-mesh, spin-polarised) and 10 s (5×5×5 k-mesh) on 4 vCPUs (Intel Xeon).", "Our DFT code, r²SCAN relaxation (32 atoms, 3×3×3 k-mesh, 5 steps): 12 s on 4 vCPUs (Intel Xeon).", "Our DFT code, r²SCAN single point with band energies (32 atoms, 3×3×3 k-mesh, bands at 20 k-points): 5 s on 16 vCPUs (Intel Xeon).", "Our DFT code, r²SCAN single point with band energies (32 atoms, 3×3×3 k-mesh, bands at 2 k-points): 7 s on 4 vCPUs (Intel Xeon).", "Together these used 4.7 vCPU-minutes."]}}